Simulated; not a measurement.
{"formula": "Ti2Rh2SbAs", "space_group": "Pm", "property": "point defect", "of": {"defect": "Rh vacancy", "site": ["Rh", "1a", 0.2417, 0, 0.9986]}, "method": {"name": "r²SCAN supercell at one k-point, searched from several starting structures in PBEsol, corrected for its size, and set against HSE06's band edges", "program": "VASP 6.6.1, with our DFT code for the band edges and the permittivity, and pydefect 0.10.1 for the correction"}, "notes": ["This method has missed carriers that trap themselves on low-spin Co in its oxides, so it may miss one on Rh here, and a level near a band edge may in truth be deeper.", "Each charge's spin was chosen at a k-point that splits degenerate levels, and in PBEsol unless another came close there, so a higher one may be the true one."], "caution": "Some of these results are doubtful; see the notes after them.", "structure": {"cell": {"a": 10.365, "b": 4.228, "c": 10.377, "beta": 109.5}, "sites": [["Ti", "1a", 0, 0, 0], ["Ti", "1a", 0.242, 0, 0.7521], ["Ti", "1a", 0.4932, 0, 0.4865], ["Ti", "1a", 0.7484, 0, 0.2462], ["Ti", "1b", 0.1203, 0.5, 0.363], ["Ti", "1b", 0.3678, 0.5, 0.1224], ["Ti", "1b", 0.6268, 0.5, 0.8768], ["Ti", "1b", 0.8684, 0.5, 0.6208], ["Rh", "1a", 0.2417, 0, 0.9986], ["Rh", "1a", 0.4967, 0, 0.7472], ["Rh", "1a", 0.7386, 0, 0.4892], ["Rh", "1a", 0.9984, 0, 0.2416], ["Rh", "1b", 0.1186, 0.5, 0.6287], ["Rh", "1b", 0.3684, 0.5, 0.3623], ["Rh", "1b", 0.6286, 0.5, 0.1279], ["Rh", "1b", 0.8779, 0.5, 0.8781], ["Sb", "1a", 0.4963, 0, 0.9988], ["Sb", "1a", 0.7474, 0, 0.7461], ["Sb", "1a", 0.9955, 0, 0.4949], ["Sb", "1b", 0.3691, 0.5, 0.6189], ["As", "1a", 0.2455, 0, 0.2447], ["As", "1b", 0.1212, 0.5, 0.8745], ["As", "1b", 0.6196, 0.5, 0.3692], ["As", "1b", 0.8733, 0.5, 0.1222]], "relaxed_in": "r²SCAN", "starting_structure": "a calculated one from the Open Quantum Materials Database"}, "values": {"host_band_gap_eV": 1.5, "stable_charges": [1, 0, -1], "further_charges_may_be_stable": true, "transition_levels": [{"charges": "+1/0", "above_valence_band_eV": null, "below_conduction_band_eV": null}, {"charges": "0/-1", "above_valence_band_eV": null, "below_conduction_band_eV": null}], "formation_energy_with_fermi_level_at_valence_band_top_eV": {"+1": 1.07, "0": 2.21, "-1": null}, "formation_energy_with_fermi_level_in_mid_gap_eV": 1.82, "growth_for_these_energies": {"favours_the_defect": "most", "chemical_potentials_from_elements_at_0_K_eV": {"Rh": -0.92}, "in_equilibrium_with": ["the phases into which the crystal would decompose, in its place", "solid TiRhAs from OQMD", "solid TiAs from the Materials Project"]}, "opposite_growth": {"chemical_potentials_from_elements_at_0_K_eV": {"Rh": -0.43}, "in_equilibrium_with": ["the phases into which the crystal would decompose, in its place", "solid TiRhSb (structure by analogy)", "solid RhSb from the Materials Project", "solid Ti₂Rh₅Sb from Alexandria"], "adds_to_formation_energy_eV": 0.49}, "unpaired_electrons": {"+1": 0, "0": 1, "-1": 2}}, "ground_state": {"method": "r²SCAN", "program": "our DFT code", "energy_above_hull_meV_per_atom": 18, "magnetic_order": "none"}, "notes_on_the_results": {"notes": ["Charges from +3 to −3 were calculated, in a supercell of 72 atoms whose images lie 10.4 Å apart. There, at one mean-value k-point, away from Γ, VASP relaxed 17 defect structures with PBEsol, and then, with r²SCAN, the best at each charge that the defect held. A relaxation stops, often at its first step in the second functional, once it is predicted to gain under 4 meV more in the first or 8 meV in the second, and that gain is counted. One that runs out of steps may have up to 50 meV left. The size correction (after Kumagai and Oba) uses a static permittivity of 25 to 26 by axis. Of three sites it is on the one that is lowest at a charge of +1, by 0.06 and 0.08 eV in PBEsol. Its other charges were started only there, and on another site its levels may differ. Of the eight sites that Rh has, only three were calculated.", "Aligned by the mean electrostatic potential, HSE06's valence-band top lies 0.22 eV below r²SCAN's, and its conduction-band bottom 0.33 eV above r²SCAN's, whose gap is 0.95 eV with the supercell's settings. These values leave out spin–orbit coupling, which narrows the ground state's gap by 0.04 eV. Unless it is said below, a deep level stays put while those edges move, so its depth changes by that edge's shift.", "At a charge of 0 and −1 the electron has a wide orbital made of the band's own states, so that electron's energy is counted from the conduction-band bottom, and moves with it from r²SCAN to HSE06. It isn't clear whether one of its orbitals shifts with a band edge from r²SCAN to HSE06, which leaves its donor level (between 0.36 and 0.68 eV below the conduction-band bottom) and its acceptor level (between 0.82 and 1.16 eV above the valence-band top) unsettled.", "At a charge of +1, its 4 nearest Ti (at first 2.51 to 2.59 Å away) move about 0.15 Å inwards, its 3 nearest As (at first 2.54 to 2.57 Å away) move about 0.05 Å inwards, and its nearest Sb (at first 2.64 Å away) moves about 0.1 Å inwards. At a charge of 0, with one unpaired electron and 56% of the atoms' spin on three Ti, its 4 nearest Ti (at first 2.51 to 2.59 Å away) move about 0.2 Å inwards, its 3 nearest As (at first 2.54 to 2.57 Å away) move about 0.05 Å inwards, and its nearest Sb (at first 2.64 Å away) moves about 0.1 Å inwards. At a charge of −1, with two unpaired electrons and 68% of the atoms' spin on four Ti, its 4 nearest Ti (at first 2.51 to 2.59 Å away) move about 0.25 Å inwards, its 3 nearest As (at first 2.54 to 2.57 Å away) move about 0.05 Å inwards, and its nearest Sb (at first 2.64 Å away) moves about 0.1 Å inwards.", "These energies put the crystal 18 meV per atom above its competing phases of other formulas, which is within the functional's error, so it is taken as level with them, which narrows the chemical potentials' range or fixes them.", "The following capture's numbers are only for information, and aren't settled, since a carrier has a wide orbital, which so small a cell confines. At a charge of 0 the defect can capture a hole from the valence-band top, which frees 1.13 eV. The atoms then move, by 1.0 amu^½ Å in mass-weighted distance, and give 0.07 eV to phonons, so the emission peaks at 1.06 eV. Of that relaxation, 0.03 eV is the correction for the cell's size, mostly for the ions' polarisation beyond it. The motion and its forces are only those within the cell. They relax too little within the cell for the phonons' energy to be told from noise, but by a classical estimate the band is 0.14 eV wide at half its height at 300 K. As it came, that energy is 26 meV, for a Huang–Rhys factor of 2.8, which is only for information. The two states' parabolas cross 3.9 eV up, which is the classical barrier to capture without light. Any error in HSE06's gap passes into these energies.", "These further numbers aren't settled. States at a charge of −2 and −3 aren't counted, since a carrier is too loosely held for this method to be trusted on its energy. If they are counted, then by r²SCAN's own states, at +1, 0, −1, −2 and −3, (−1/−2) lies 0.08 eV below the conduction-band bottom, and (−2/−3) lies 0.04 eV below the conduction-band bottom. A carrier in a wide orbital is counted from its band edge there, and moves with it from r²SCAN to HSE06. The energy of so spread an electron depends on the cell. At its one k-point, the perfect crystal's lowest empty level lies 0.15 eV above the conduction-band bottom.", "These numbers aren't settled, and are only for information. With the Fermi level at the valence-band top, the formation energy came out at 3.37 eV at a charge of −1. Counted from the valence-band top, the runs put the level (+1/0) at 1.13 eV and the level (0/−1) at 1.16 eV.", "The remaining notes are on the crystal's structure and ground state.", "Without spin–orbit coupling, a narrow gap in r²SCAN of a compound of Sb, Te, Hg or Tl can be too wide as well as too narrow."], "on_the_method": {"known_error": "This sort of defect wasn't checked systematically, but donors' levels deeper than 0.1 eV were 0.4 eV from measured ones on average, and anion vacancies' 0.6 eV; formation energies were 0.5 eV off for Schottky and Frenkel pairs, nearly all in halides, and a like calculation of neutral oxygen vacancies was 0.8 eV off."}}, "run_times": {"this_property": ["Our DFT code, r²SCAN single point (24 atoms, 24 k-points): 48 s on 4 vCPUs (Intel Xeon).", "Our DFT code, HSE06 single point with band energies (24 atoms, 48 k-points, bands at 3 k-points): 10 min on 32 vCPUs (Intel Xeon).", "Our DFT code, r²SCAN single point with band energies (24 atoms, 48 k-points, bands at 4 k-points): 10 s on 16 vCPUs (AMD EPYC).", "Our DFT code, r²SCAN DFPT Γ-point phonons, permittivity and Born charges with their ground state (24 atoms, 60 k-points, further k-points of its own for the field's response): 14 min on 16 vCPUs (Intel Xeon).", "pydefect, finite-size charge corrections, 21 runs: 2 to 5 s each on 4 vCPUs, summing to 58 s.", "Its runs, timed or not, include those on the perfect crystal, and any on an element, but not those behind its hull of competing phases."]}}